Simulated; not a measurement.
{"formula": "NaV(SO4)2", "space_group": "C2/m", "property": "refractive index and optical absorption", "method": {"name": "r²SCAN+U by independent particles, moved to HSE06's gap, without excitons, local fields, phonons or spin–orbit coupling", "program": "dft", "known_error": "We have no test on magnets, and in our tests on 54 other crystals with direct gaps over 1.2 eV, it missed the refractive index measured below the gap by 3% on average."}, "notes": ["The onsets share the error of HSE06's gap. In our tests on seven magnetic oxides of Ti or V, HSE06's gap was 0.9 to 2.2 eV wider than the measured one.", "The remaining notes are on the crystal's structure and ground state.", "In our tests on oxides, the gap in r²SCAN with a U missed measured ones by 0.5 eV on average, and was about as often too wide as too narrow.", "r²SCAN+U can choose the wrong magnetic order, or give one to a crystal that really has none."], "caution": "Some of these results are doubtful; see the notes after them.", "values": {"refractive_index_at_long_wavelengths": 1.67, "electronic_permittivity": 2.77, "refractive_index_at_589_nm": 1.69, "refractive_index_at_589_nm_by_polarisation": {"at 13° from a": 1.65, "at 13° from c": 1.7, "along b": 1.71}, "birefringence_at_long_wavelengths": 0.049, "birefringence_at_589_nm": 0.06, "abbe_number": 41, "onset_of_direct_absorption_at_1_per_μm_eV": 3.76, "onset_above_band_gap_eV": 0.55, "onset_of_direct_absorption_at_10_per_μm_eV": 4.81, "direct_absorption_at_589_nm_per_μm": 0, "efficiency_of_an_ideal_solar_cell_0.5_μm_thick_by_direct_absorption_percent": 0.2}, "structure": {"cell": {"a": 8.081, "b": 5.177, "c": 7.074, "beta": 90.33}, "sites": [["Na", "2a", 0, 0, 0], ["V", "2c", 0, 0, 0.5], ["S", "4i", 0.3588, 0, 0.7214], ["O", "4i", 0.2427, 0, 0.5603], ["O", "4i", 0.2816, 0, 0.9041], ["O", "8j", 0.0313, 0.2667, 0.2965]], "relaxed_in": "r²SCAN+U (U = 1 eV on V)", "starting_structure": "a measured one from the Crystallography Open Database"}, "ground_state": {"method": "r²SCAN+U", "program": "dft", "energy_above_hull_meV_per_atom": 0, "magnetic_order": "antiferromagnetic", "kind_of_order_is_decided_in_this_method": false}, "notes_on_the_results": {"notes": ["Every transition is moved up by 1.66 eV, which makes the least direct gap 3.24 eV, as in HSE06. The band gap in HSE06 is 3.21 eV, and without phonons nothing is absorbed between the two.", "The transition across r²SCAN+U's least direct gap is forbidden or nearly so: its Kane energy 2|p|²/m is under 0.01 eV. No transition at that point up to 3.0 eV higher has a mean Kane energy of 1 eV.", "Direct absorption that is under 1 per μm, but can still matter in a thick piece, begins at the least direct gap of 3.24 eV.", "Some polarisation reaches 1 per μm at 3.74 eV, but from 3.81 to 4.56 eV none does, and only at 4.88 eV do they all. The first polarisation lies at 21° from b and the last at 28° from a, 70° apart. In between, the strongest absorption falls back to 0.00 per μm, at 3.96 eV.", "Up to 10 eV, the mean ε₂, smoothed, has peaks of 1.3 at 5.0 eV, 1.5 at 7.4 eV, 1.4 at 8.3 eV and 1.2 at 9.0 eV.", "The shift exceeds the gap that it corrects, so the strength of the absorption near the edge is uncertain. Where that absorption is strong, the index is uncertain too, even at long wavelengths. In a magnet one shift for all transitions is crude, and those within an ion's own shell, which colour many such crystals, are missing.", "A weaker band lies below the main absorption, and the onset at 1 per μm may be either's.", "The remaining notes are on the crystal's structure and ground state.", "The magnetic order is undecided, since the lowest states are too close to rank with confidence.", "The gap depends on the order: in r²SCAN+U and on the same k-points, another state, with a net moment of 2.0 μB per formula unit, has a gap that is 0.36 eV narrower."]}, "run_times": {"this_property": ["HSE06 single point (24 atoms, 32 k-points, spin-polarised): 51 s on 16 vCPUs (AMD EPYC).", "r²SCAN+U single point with independent-particle optics, 2 runs (24 atoms, 144 k-points, spin-polarised): 50 s (1 k-point for the optics, 44 empty bands) and 19 min (77 empty bands) on 16 vCPUs (AMD EPYC).", "Together these used 5.5 vCPU-hours."]}}